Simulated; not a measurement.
{"material": "amorphous SiO₂/largely crystalline HfO₂ with an oxide layer of 75% Tc and 25% Ge", "family": "dipole layers between amorphous silica and largely crystalline hafnia", "design": {"dopant": "Ge", "codopant": "Tc", "share": 75}, "added_cations_1e14_per_cm2": {"Ge": 1.81, "Tc": 5.44}, "method": "Learned potentials made this structure. NEP89 quenched the two films, and PET-MAD relaxed them, and then, with every mass set to 25 u, melted the middle of the stack at 5000 K, held it at 3200 K for 4.5 ps, cooled it to 1400 K in 9 ps and then to 100 K, and relaxed it. r²SCAN at 500 eV (PAW, Γ point, dipole correction) then relaxed it for up to 12 steps, towards 0.12 eV/Å. Atoms tagged 0 stayed where the potentials put them, and those tagged 2 moved as one body. The undoped stacks' and crystalline oxides' values were calculated beforehand in the DFT code, with the same PAW files. A threshold shift is the vacuum step of a blank, which is the same stack with a layer of HfO₂, less this stack's. In trials with Tc alone, no chain of bonds joined the silica to the hafnia in 8 of 11 cells. The shift of such a cell is that of two separate faces with the oxide between them, and not of a bonded gate stack.", "check_against_measurements": "This method missed its check: for six elements, differences between mean shifts were 0.32 V off, where 0.25 was allowed and predicting no change gives 0.44. That supports a large change's direction, and not its size. The other quantities are unchecked. No measured shift was compared for Ge. No measured shift was compared for Tc.", "limits": "There is no silicon channel, gate metal or fixed charge, and the layer was put at the interface by hand. The potentials have no explicit long-range electrostatics. PET-MAD's energies favour large dipoles more than r²SCAN's do, so it probably exaggerates differences between layers. The slab's free faces can set its gap. The melt's height is fixed by an assumed volume for each oxide, which the added thickness mostly repeats.", "note": "This is one small glass. Its step scatters from glass to glass by 0.6 to 1.2 V, depending on the layer, so only the mean of many is a prediction. A state's shares are as the DFT code divides it among the atoms, and another division would give other shares.", "zero_of_the_shifts": "The blank only adds HfO₂ to HfO₂, which should shift nothing, yet its vacuum step lies 0.26 ± 0.05 V from that of the stack with no layer, for an unknown cause. So the zero of these shifts is unsure by about that much, and those from the blank were mostly more negative than the measured ones.", "r2SCAN": {"vacuum_step_hafnia_less_silica_eV": -3.187, "slab_gap_eV": 0.465, "highest_filled_state_shares": {"O": 0.93, "Si": 0.01, "Hf": 0.0, "Ge": 0.03, "Tc": 0.03}, "lowest_empty_state_shares": {"O": 0.48, "Si": 0.0, "Hf": 0.04, "Ge": 0.0, "Tc": 0.48}, "threshold_shift_V": 2.303, "largest_force_left_eV_per_angstrom": 0.581, "dopants": {"Ge": {"effective_coordination_number": 4.02, "oxygen_bond_angstrom": 1.784, "share_of_its_oxygens_on_Si": 0.22, "share_of_its_oxygens_on_Hf": 0.56}, "Tc": {"effective_coordination_number": 3.88, "oxygen_bond_angstrom": 1.713, "share_of_its_oxygens_on_Si": 0.0, "share_of_its_oxygens_on_Hf": 0.42}}, "Si_O_Si_bridges": 48, "oxygens_on_one_Si": 1, "O_O_bonds": 0}, "structure_from_the_learned_potentials": {"cell_angstrom": [10.5, 10.5, 32.0], "elements": "O Si O O O O Si O O O Si O O Si O O Si Si Si O O Si O O O Si Si O Si O O O Si O O Si Si O O Si O Si O Si O O O O Si Si O O Si O O Si O O Si O O O O O O O Si O O O Si O O O Hf O O O O O Hf O O Hf O O Hf O O O Hf O O O Hf O O O Hf O Hf O O O O O O O O O O O Hf O O Hf Hf Hf O O Hf O O Hf Hf Hf Hf Hf Hf Hf O O O Hf Hf Hf O O O O O O Hf O O O O O Ge O Tc O Tc Tc O O O O Tc O O O Tc O O O O O O Tc O Ge O O O O O", "tags": "010010001011001101110100101100110100100110001000000100100001011101101111112212221112112212212112212111222112122222112122222121222111111121111212111111111111111111111111111111111", "positions_angstrom": [[7.891, 5.193, 6.588], [9.345, 1.795, 10.637], [6.822, 0.282, 8.318], [1.609, 0.13, 8.269], [1.814, 1.614, 10.56], [0.536, 1.276, 6.147], [8.693, 3.921, 7.253], [8.406, 7.182, 8.29], [3.498, 9.061, 12.185], [0.491, 7.145, 8.182], [8.831, 4.682, 10.374], [7.818, 1.735, 10.129], [2.058, 3.404, 5.639], [9.74, 7.282, 9.228], [9.685, 6.1, 10.371], [7.008, 9.031, 10.337], [4.563, 2.6, 8.527], [2.415, 8.005, 11.628], [3.246, 5.134, 11.724], [7.309, 4.967, 10.858], [5.439, 8.671, 8.022], [10.03, 9.349, 11.346], [3.94, 5.146, 5.5], [1.858, 6.798, 5.909], [2.978, 5.236, 10.12], [4.308, 0.776, 6.198], [6.019, 5.925, 11.145], [0.95, 8.728, 11.866], [6.03, 9.64, 9.172], [7.02, 7.79, 6.116], [3.797, 3.187, 16.259], [3.863, 1.163, 12.123], [7.302, 1.797, 8.584], [9.874, 8.776, 9.842], [4.41, 7.724, 5.754], [0.564, 7.515, 6.586], [6.977, 8.754, 12.079], [9.622, 7.086, 5.958], [4.414, 2.258, 5.45], [3.113, 2.298, 11.265], [7.978, 7.956, 17.422], [1.221, 1.483, 9.071], [6.127, 2.892, 8.625], [3.434, 6.524, 6.236], [4.857, 5.149, 11.996], [3.928, 3.719, 7.572], [5.436, 10.142, 5.841], [4.317, 1.161, 7.79], [8.194, 6.815, 6.709], [3.628, 3.622, 5.984], [8.135, 2.38, 7.3], [2.543, 6.505, 12.33], [0.884, 2.815, 6.568], [3.536, 6.479, 7.846], [10.128, 1.528, 9.25], [1.424, 10.497, 6.647], [8.848, 4.271, 8.813], [2.868, 0.084, 5.91], [5.616, 8.594, 6.405], [9.507, 3.368, 11.15], [0.703, 9.109, 6.328], [6.511, 7.186, 11.98], [2.735, 3.63, 12.135], [4.752, 10.214, 10.055], [10.112, 3.799, 6.479], [4.036, 2.703, 10.019], [3.664, 6.528, 9.417], [1.507, 2.741, 8.084], [5.253, 6.46, 9.8], [9.627, 8.8, 15.066], [4.51, 10.232, 11.677], [2.837, 7.787, 10.058], [6.85, 8.292, 22.177], [0.756, 5.822, 20.725], [10.086, 0.484, 25.021], [8.339, 9.868, 24.734], [10.042, 5.852, 22.963], [6.587, 9.546, 26.546], [8.338, 7.144, 24.542], [8.334, 1.895, 24.535], [1.183, 6.939, 22.282], [4.697, 0.895, 20.773], [8.639, 2.544, 20.356], [4.836, 8.399, 26.123], [9.213, 4.902, 18.646], [10.099, 0.734, 22.902], [1.335, 8.4, 26.127], [1.335, 4.622, 24.736], [3.148, 0.752, 22.899], [4.836, 9.869, 24.731], [8.335, 3.146, 26.12], [6.53, 5.875, 22.982], [8.337, 4.62, 24.734], [8.344, 0.117, 21.174], [8.343, 6.932, 22.371], [3.087, 1.853, 26.49], [3.091, 7.105, 26.499], [2.44, 4.995, 18.02], [6.586, 5.733, 25.025], [6.708, 3.255, 22.648], [10.354, 9.941, 21.288], [6.771, 5.739, 18.392], [4.834, 4.621, 24.735], [6.583, 7.105, 26.494], [6.585, 1.854, 26.488], [4.505, 8.976, 21.713], [5.49, 3.272, 20.577], [4.832, 7.146, 24.539], [9.796, 0.476, 11.527], [4.834, 1.895, 24.534], [10.082, 1.852, 26.493], [1.335, 9.87, 24.734], [3.086, 0.484, 25.019], [1.333, 7.148, 24.544], [9.223, 6.164, 14.001], [8.39, 1.895, 22.332], [8.337, 8.398, 26.125], [1.477, 2.232, 22.52], [3.085, 9.546, 26.547], [1.332, 1.897, 24.537], [4.834, 3.146, 26.12], [10.088, 9.545, 26.55], [10.083, 7.103, 26.503], [6.333, 9.925, 21.145], [10.085, 5.736, 25.028], [8.645, 0.956, 19.024], [1.334, 3.148, 26.123], [6.588, 0.483, 25.019], [3.085, 5.736, 25.027], [5.27, 1.943, 18.998], [1.635, 8.822, 21.562], [3.06, 6.308, 22.848], [1.171, 2.906, 16.772], [9.931, 4.404, 20.628], [4.812, 2.215, 22.412], [4.87, 7.095, 22.337], [6.585, 4.294, 26.548], [10.077, 10.208, 19.353], [9.849, 8.249, 22.224], [9.043, 2.503, 17.575], [6.489, 0.725, 22.773], [10.085, 4.293, 26.55], [3.009, 10.183, 21.072], [3.084, 4.294, 26.55], [1.203, 7.727, 18.233], [6.053, 8.427, 19.399], [5.041, 0.902, 17.228], [0.772, 3.298, 19.443], [6.411, 4.601, 21.451], [3.085, 9.688, 19.085], [4.438, 1.683, 15.727], [3.17, 7.079, 20.092], [9.539, 10.441, 15.734], [7.283, 7.338, 18.808], [3.239, 0.741, 15.024], [5.715, 1.923, 14.665], [8.098, 5.136, 21.169], [6.704, 0.532, 19.332], [1.979, 3.393, 18.151], [5.388, 5.895, 20.845], [3.125, 3.277, 22.33], [5.93, 9.996, 12.383], [2.817, 7.947, 18.658], [3.256, 2.318, 18.795], [8.074, 4.611, 16.075], [1.38, 0.93, 20.996], [8.787, 8.686, 12.196], [3.831, 7.492, 17.401], [10.21, 3.21, 22.256], [8.113, 3.999, 17.608], [7.155, 8.583, 13.864], [8.615, 7.682, 13.954], [9.129, 1.029, 14.533], [0.561, 0.315, 16.313], [8.398, 0.083, 17.068], [6.57, 3.201, 18.064], [8.462, 7.4, 20.085]]}, "structure_after_r2SCAN": {"cell_angstrom": [10.5, 10.5, 32.0], "elements": "O Si O O O O Si O O O Si O O Si O O Si Si Si O O Si O O O Si Si O Si O O O Si O O Si Si O O Si O Si O Si O O O O Si Si O O Si O O Si O O Si O O O O O O O Si O O O Si O O O Hf O O O O O Hf O O Hf O O Hf O O O Hf O O O Hf O O O Hf O Hf O O O O O O O O O O O Hf O O Hf Hf Hf O O Hf O O Hf Hf Hf Hf Hf Hf Hf O O O Hf Hf Hf O O O O O O Hf O O O O O Ge O Tc O Tc Tc O O O O Tc O O O Tc O O O O O O Tc O Ge O O O O O", "tags": "010010001011001101110100101100110100100110001000000100100001011101101111112212221112112212212112212111222112122222112122222121222111111121111212111111111111111111111111111111111", "positions_angstrom": [[7.891, 5.193, 6.588], [9.339, 1.814, 10.63], [6.822, 0.282, 8.318], [1.609, 0.13, 8.269], [1.807, 1.632, 10.565], [0.536, 1.276, 6.147], [8.693, 3.921, 7.253], [8.406, 7.182, 8.29], [3.516, 9.046, 12.194], [0.491, 7.145, 8.182], [8.827, 4.698, 10.362], [7.814, 1.742, 10.131], [2.058, 3.404, 5.639], [9.74, 7.282, 9.228], [9.692, 6.109, 10.378], [7.012, 9.026, 10.343], [4.563, 2.6, 8.527], [2.424, 8.008, 11.616], [3.253, 5.143, 11.718], [7.317, 5.013, 10.876], [5.439, 8.671, 8.022], [10.056, 9.376, 11.305], [3.94, 5.146, 5.5], [1.858, 6.798, 5.909], [2.996, 5.239, 10.117], [4.308, 0.776, 6.198], [6.022, 5.966, 11.171], [0.966, 8.752, 11.834], [6.03, 9.64, 9.172], [7.02, 7.79, 6.116], [4.064, 4.291, 16.068], [3.849, 1.152, 12.122], [7.302, 1.797, 8.584], [9.863, 8.792, 9.819], [4.41, 7.724, 5.754], [0.564, 7.515, 6.586], [6.982, 8.774, 12.076], [9.622, 7.086, 5.958], [4.414, 2.258, 5.45], [3.116, 2.3, 11.262], [8.409, 8.804, 16.986], [1.221, 1.483, 9.071], [6.127, 2.892, 8.625], [3.434, 6.524, 6.236], [4.858, 5.187, 12.017], [3.928, 3.719, 7.572], [5.436, 10.142, 5.841], [4.317, 1.161, 7.79], [8.194, 6.815, 6.709], [3.628, 3.622, 5.984], [8.135, 2.38, 7.3], [2.529, 6.509, 12.322], [0.884, 2.815, 6.568], [3.536, 6.479, 7.846], [10.127, 1.533, 9.254], [1.424, 10.497, 6.647], [8.848, 4.271, 8.813], [2.868, 0.084, 5.91], [5.616, 8.594, 6.405], [9.492, 3.384, 11.152], [0.703, 9.109, 6.328], [6.502, 7.216, 12.044], [2.762, 3.637, 12.143], [4.744, 10.202, 10.051], [10.112, 3.799, 6.479], [4.048, 2.7, 10.028], [3.671, 6.537, 9.41], [1.507, 2.741, 8.084], [5.253, 6.496, 9.829], [9.792, 9.916, 14.419], [4.502, 10.229, 11.665], [2.837, 7.793, 10.051], [7.002, 8.886, 21.658], [1.003, 6.485, 20.223], [10.238, 1.03, 24.502], [8.491, 10.414, 24.215], [10.19, 6.37, 22.376], [6.739, 10.092, 26.027], [8.489, 7.69, 24.023], [8.486, 2.44, 24.016], [1.355, 7.568, 21.789], [4.864, 1.502, 20.252], [8.869, 3.171, 19.92], [4.988, 8.944, 25.604], [9.547, 5.562, 18.292], [10.269, 1.275, 22.393], [1.487, 8.946, 25.608], [1.487, 5.167, 24.218], [3.288, 1.296, 22.364], [4.987, 10.414, 24.212], [8.487, 3.691, 25.602], [6.68, 6.466, 22.472], [8.488, 5.165, 24.215], [8.494, 0.724, 20.676], [8.483, 7.562, 21.868], [3.239, 2.399, 25.971], [3.242, 7.65, 25.98], [2.909, 5.668, 18.114], [6.738, 6.279, 24.506], [6.873, 3.838, 22.145], [10.504, 10.482, 20.788], [7.148, 6.534, 17.84], [4.985, 5.166, 24.216], [6.734, 7.651, 25.975], [6.737, 2.399, 25.969], [4.67, 9.6, 21.219], [5.63, 3.879, 20.09], [4.984, 7.691, 24.02], [9.794, 0.492, 11.529], [4.985, 2.44, 24.015], [10.234, 2.398, 25.974], [1.487, 10.415, 24.215], [3.237, 1.03, 24.5], [1.484, 7.693, 24.025], [9.763, 7.046, 14.692], [8.56, 2.477, 21.843], [8.489, 8.943, 25.606], [1.628, 2.756, 21.987], [3.236, 10.092, 26.028], [1.484, 2.442, 24.018], [4.986, 3.691, 25.601], [10.239, 10.09, 26.031], [10.235, 7.648, 25.984], [6.478, 10.544, 20.632], [10.237, 6.281, 24.509], [8.832, 1.58, 18.565], [1.486, 3.693, 25.604], [6.739, 1.028, 24.5], [3.236, 6.281, 24.508], [5.497, 2.596, 18.476], [1.793, 9.385, 20.963], [3.223, 6.905, 22.334], [1.429, 3.967, 16.576], [10.139, 5.092, 20.355], [4.963, 2.79, 21.901], [5.022, 7.695, 21.795], [6.737, 4.839, 26.029], [10.177, 10.741, 18.857], [10.041, 8.847, 21.871], [9.507, 3.135, 17.208], [6.635, 1.301, 22.283], [10.237, 4.838, 26.031], [3.176, 10.759, 20.483], [3.236, 4.839, 26.031], [1.721, 8.316, 17.426], [6.383, 9.096, 18.926], [5.383, 1.913, 16.561], [1.107, 3.934, 19.337], [6.574, 5.195, 20.948], [3.391, 10.384, 18.481], [4.487, 2.82, 15.276], [3.519, 7.858, 19.517], [9.847, 11.407, 15.342], [7.672, 8.091, 18.305], [3.114, 1.978, 14.823], [5.46, 3.118, 13.944], [8.237, 5.778, 20.656], [6.87, 1.182, 18.832], [2.265, 4.139, 18.0], [5.538, 6.476, 20.341], [3.268, 3.824, 21.839], [5.933, 10.023, 12.363], [3.261, 8.63, 18.007], [3.43, 2.834, 18.345], [8.479, 5.166, 15.696], [1.516, 1.454, 20.467], [8.824, 8.677, 12.163], [4.423, 8.2, 16.876], [10.354, 3.764, 21.886], [8.536, 4.584, 17.239], [7.207, 8.735, 13.878], [8.845, 8.269, 14.048], [9.695, 2.221, 14.316], [0.824, 0.995, 16.128], [8.556, 0.941, 16.557], [6.973, 3.886, 17.75], [8.793, 8.072, 19.645]]}, "run_times": ["melt and quench of 2 cells with the learned potential PET-MAD, 64 runs (177 atoms): 2,318 to 9,558 s each on 4 vCPUs (AMD EPYC, Intel Xeon).", "r²SCAN relaxation, 124 runs (177 atoms): 171 to 2,116 s each on 16 vCPUs (AMD EPYC, Intel Xeon).", "HSE06 single point, 3 runs (177 atoms): 938 to 993 s each on 16 vCPUs (AMD EPYC)."]}